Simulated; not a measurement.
{"formula": "AgCo2F12", "space_group": "P-1", "property": "Bader charges", "method": {"name": "r²SCAN+U+rVV10 (U = 2.3 eV on Co), with Bader's analysis of the density", "program": "our DFT code", "known_error": "In our tests on over 100 crystals, our DFT code's and VASP's mean charges of an element differed by 0.01 e in the median, and by about 0.3 e at most, in perchlorates, where our DFT code's match a calculation with all the electrons."}, "notes": ["Sites are numbered by element in the order of the structure's list, and are given only where an element's atoms differ by 0.05 e or more.", "A Bader charge is not an oxidation state: in a salt it's usually smaller, and in an alloy it also counts how the atoms share the space.", "Our own script averages the atoms' charges, and gives any maximum of the density on a bond between two like atoms of a non-metal or metalloid to those atoms.", "The remaining notes are on the crystal's structure and ground state.", "r²SCAN+U+rVV10 can choose the wrong magnetic order, or give one to a crystal that really has none."], "caution": "The crystal's structure or ground state is in some doubt; see the notes after the results.", "structure": {"cell": {"a": 4.77, "b": 5.219, "c": 8.527, "alpha": 75.63, "beta": 89.27, "gamma": 62.56}, "sites": [["Ag", "1a", 0, 0, 0], ["Co", "2i", 0.2184, 0.5237, 0.7142], ["F", "2i", 0.1845, 0.2503, 0.2796], ["F", "2i", 0.1989, 0.2536, 0.9435], ["F", "2i", 0.1975, 0.261, 0.6302], ["F", "2i", 0.28, 0.741, 0.8748], ["F", "2i", 0.2974, 0.7469, 0.5526], ["F", "2i", 0.3514, 0.7173, 0.2037]], "relaxed_in": "r²SCAN+U+rVV10 (U = 2.3 eV on Co)", "starting_structure": "a guess, made by putting other elements into another crystal's structure, and relaxing or resizing it with learned potentials"}, "values": {"mean_charges_e": {"Ag": 1.79, "Co": 2.13, "F": -0.5}, "charges_of_unlike_sites_e": {"F1": -0.48, "F2": -0.53, "F3": -0.48, "F4": -0.53, "F5": -0.45, "F6": -0.56}, "mean_basin_volumes_Å3": {"Ag": 11.1, "Co": 6.8, "F": 13.1}}, "ground_state": {"method": "r²SCAN+U+rVV10", "program": "our DFT code", "energy_above_hull_meV_per_atom": 49, "magnetic_order": "ferrimagnetic", "kind_of_order_is_decided_in_this_method": false}, "notes_on_the_results": {"notes": ["The remaining notes are on the crystal's structure and ground state.", "The magnetic order is undecided, since the lowest states are too close to rank with confidence.", "The gap depends on the order: in r²SCAN+U+rVV10 and on the same k-points, another state, with opposed spins and no net moment, has a gap that is 0.07 eV wider.", "The crystal has moments on Ag, which has no U, and in our tests on such compounds the gap in r²SCAN+U+rVV10 was typically a third of HSE06's."]}, "run_times": {"this_property": ["Our DFT code, r²SCAN+U+rVV10 single point with Bader charges (15 atoms, 224 k-points, spin-polarised): 69 s on 16 vCPUs (AMD EPYC)."]}}